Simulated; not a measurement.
{"material": "amorphous As₁₈S₈₂", "nominal_atomic_percent": {"As": 18.0, "S": 82.0}, "how_its_cells_were_made": "A learned potential (a NEP) cooled 6 melts of about 100 atoms (starting temperature 1200 K) at 0.7 K/ps, under 0.3 GPa, and another, PET-MAD, annealed them. VASP, in r²SCAN+rVV10 without spin, then relaxed each glass's atoms and volume at 0 K. The melts were cooled under a load, which was chosen to bring six trial glasses near their measured densities. So fast a quench leaves more disorder than a real glass has, and the composition may really crystallise or unmix.", "cell": "Number 4 of 6. One cell's values scatter about the glass's.", "atoms_in_the_cell": {"As": 18, "S": 82}, "structure": {"method": "A learned potential's quench, last relaxed in r²SCAN+rVV10 by our DFT code.", "cubic_cell_side_angstrom": 13.831, "positions_angstrom": {"As": [[3.59, 6.43, 9.22], [8.47, 0.49, 11.76], [5.53, 0.58, 10.98], [1.27, 2.63, 12.0], [3.67, 0.26, 3.94], [8.99, 10.31, 13.09], [10.92, 11.95, 8.94], [13.59, 4.47, 9.67], [4.32, 4.31, 13.14], [2.41, 8.51, 6.68], [9.19, 5.27, 6.29], [3.16, 12.58, 0.81], [5.4, 3.57, 9.85], [12.46, 4.9, 13.07], [5.74, 9.04, 5.3], [0.56, 0.96, 2.65], [6.23, 2.57, 6.62], [11.43, 10.38, 3.96]], "S": [[6.82, 10.94, 6.03], [4.6, 10.94, 11.14], [0.9, 12.46, 0.29], [11.25, 13.67, 2.17], [0.79, 4.27, 13.51], [0.83, 9.19, 2.18], [7.61, 10.06, 9.24], [5.65, 0.41, 6.71], [12.75, 0.87, 9.73], [11.86, 0.27, 11.46], [0.84, 6.14, 4.94], [8.77, 2.64, 10.78], [13.77, 6.63, 8.94], [1.88, 12.32, 6.42], [0.18, 13.41, 6.79], [9.77, 5.77, 8.45], [9.97, 9.11, 11.37], [11.76, 12.08, 11.1], [7.53, 8.05, 9.02], [5.16, 10.45, 13.07], [1.4, 8.84, 11.01], [9.62, 3.03, 13.73], [12.01, 7.95, 0.57], [9.84, 13.34, 3.69], [3.91, 0.68, 7.91], [12.17, 6.0, 1.2], [9.7, 7.13, 11.91], [7.31, 13.29, 10.11], [10.46, 12.92, 0.48], [11.65, 2.81, 13.62], [10.76, 10.83, 0.58], [13.54, 3.08, 2.83], [1.87, 3.81, 10.1], [13.1, 9.7, 5.34], [6.17, 9.41, 3.08], [2.57, 6.31, 6.02], [8.1, 2.24, 5.33], [3.87, 12.83, 11.27], [0.42, 1.36, 5.75], [4.76, 3.32, 5.03], [13.51, 7.8, 10.62], [10.9, 12.28, 5.08], [3.1, 12.66, 8.07], [3.38, 2.25, 12.74], [12.34, 9.33, 7.21], [6.19, 10.93, 7.96], [9.11, 2.58, 1.9], [5.54, 3.59, 1.11], [4.08, 8.37, 8.17], [7.85, 7.25, 12.77], [3.6, 9.79, 5.26], [6.33, 5.37, 1.74], [1.44, 6.0, 2.98], [5.09, 6.05, 3.26], [2.3, 7.77, 2.45], [5.69, 5.22, 5.0], [11.82, 2.8, 3.95], [5.87, 0.37, 3.09], [6.18, 4.22, 11.84], [2.55, 7.54, 12.19], [11.21, 0.32, 8.44], [13.37, 4.01, 7.41], [9.5, 7.76, 8.2], [8.33, 8.5, 0.5], [10.26, 3.81, 3.04], [10.11, 7.31, 3.86], [6.29, 12.61, 1.89], [7.33, 11.09, 2.87], [1.19, 2.91, 6.84], [2.68, 1.75, 2.49], [6.57, 0.71, 12.99], [12.87, 10.83, 8.51], [3.42, 10.36, 0.3], [2.95, 12.18, 3.05], [5.53, 5.46, 8.56], [9.61, 3.02, 6.47], [11.05, 6.19, 5.31], [0.04, 8.78, 0.32], [4.34, 7.29, 11.23], [9.67, 9.14, 4.69], [0.28, 0.57, 0.39], [7.57, 2.84, 9.18]]}}, "density": {"method": "The volume that VASP's r²SCAN+rVV10 gave after the learned potential's quench.", "known_error": "It was about 4% under the measured density in 32 chalcogenide glasses and films.", "g_per_cm3": 2.5}, "thermal_conductivity": {"method": "Calculated by the harmonic theory of Allen and Feldman, in r²SCAN+rVV10 without spin, by our plane-wave PAW DFT code. That relaxed the cell's atoms again at its volume, to 0.003 eV/Å, and found its force constants by perturbation theory, at 300 eV and Γ. They were interpolated to 4×4×4 wavevectors, with the long-ranged forces of the Born charges. A mode's diffusivity sums its couplings to the others by the heat flux, and we gave that sum's delta function a Gaussian's standard deviation of 0.6 meV, which is four spacings of the lower half of the modes. The modes have Bose–Einstein statistics, and the structure is frozen at every temperature. Anharmonicity, the long free paths of sound waves, any electrons' heat and a film's interfaces are left out.", "known_error": "It usually reads low, and it failed its check on changes. For about 35 chalcogenide glasses and films at room temperature, it gave a median of about 0.75 of the measured value, and 0.6 to 1.15 for eight in ten. Most bulk selenides read about 0.7, as did Ge₂Sb₂Te₅, the best-measured film, while one laboratory's films and two Te-rich glasses mostly read high. It followed the changes among bulk Ge–Ga–Se glasses, but among like tellurides it did worse than assuming none. Other temperatures are unchecked, and many such glasses soften or crystallise below 600 K.", "at_300_k_w_per_m_k": 0.161, "along_x_y_and_z_at_300_k_w_per_m_k": [0.125, 0.16, 0.199], "by_temperature_w_per_m_k": {"100 K": 0.143, "150 K": 0.153, "200 K": 0.157, "250 K": 0.16, "300 K": 0.161, "400 K": 0.163, "500 K": 0.164, "600 K": 0.164}}, "dielectric_response": {"method": "Perturbation theory in r²SCAN+rVV10 by our DFT code, on one shifted k-point, with the ions' part from the harmonic modes at Γ. One soft mode can dominate that part in a cell.", "known_error": "These weren't checked against measurements, and defect levels in a quenched cell's gap can inflate them. In 99 chalcogenide cells the electronic constant was a median 6% above that of a method in VASP, and the static one 9%.", "electronic_dielectric_constant": 5.28, "static_dielectric_constant": 6.18, "mean_born_charges_e": {"As": 1.6, "S": -0.35}}, "run_times": ["r²SCAN+rVV10 relaxation, perturbation theory with a field and Allen–Feldman sums in our DFT code (100 atoms): 558 s on 16 vCPUs (AMD EPYC)."]}